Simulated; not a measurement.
{"formula": "Mg4Te3Se", "space_group": "R3m", "property": "orbital make-up of the electronic states", "method": {"name": "r²SCAN+rVV10, with Löwdin's projections of the states", "program": "our DFT code", "known_error": "In our tests on 61 crystals, our DFT code and VASP agreed within 0.05 eV on a centre and 1 point on a share nine times in ten, but another choice of orbitals often changes a share by 10 to 60% of itself, and typically moves a centre by 0.1 eV, or by 0.3 for an early metal's d and 0.7 for a metal's p."}, "notes": ["Our DFT code projects the states on free atoms' orbitals, made orthogonal by Löwdin's method, and our own script averages over energy, so counts and shares are approximate.", "A shell's centre is the mean energy of the middle 80% of its filled states, over all its element's atoms, and its marks are the means around their 10% and 90% points. Its count includes its share of the bonds, so a formally empty shell has one too.", "Energies are from the valence-band top, and states are counted down to −17 eV. A shell may have gaps between its marks, so its centre is a mean and needn't be a level. Weight in a distant band can pull a mark far out, and the centre too.", "The shares of the highest filled and the lowest empty state are means over any states that are degenerate with them. Those within 0.3 eV can differ, since a flatter band nearby can outweigh that state.", "These states are calculated without spin–orbit coupling, which would split Se 4p and Te 5p.", "The remaining notes are on the crystal's structure and ground state.", "The gap in r²SCAN+rVV10 is typically 20 to 30% too narrow, by our tests.", "With spin–orbit coupling a gap in r²SCAN+rVV10 is usually too narrow, so it needn't be nearer the real one than the gap without."], "caution": "Some of these results are doubtful; see the notes after them.", "values": {"filled_shells": {"Te 5s": {"electrons_per_atom": 1.9, "centre_eV": -9.96, "lower_mark_eV": -10.3, "upper_mark_eV": -9.3}, "Te 5p": {"electrons_per_atom": 5.3, "centre_eV": -1.47, "lower_mark_eV": -3.0, "upper_mark_eV": -0.5}, "Se 4p": {"electrons_per_atom": 5.4, "centre_eV": -2.09, "lower_mark_eV": -3.3, "upper_mark_eV": -1.0}}, "shares_within_0.3_eV_of_the_valence_band_top_percent": {"Te 5p": 95, "Se 4p": 2, "the rest": 3}, "shares_within_0.3_eV_of_the_conduction_band_bottom_percent": {"Te 5s": 10, "Te 5p": 5, "Se 4p": 2, "the rest": 83}, "shares_of_the_highest_filled_state_percent": {"Te 5p": 97, "Se 4p": 1, "the rest": 2}, "shares_of_the_lowest_empty_state_percent": {"Te 5s": 12, "Te 5p": 3, "the rest": 85}}, "structure": {"cell": {"a": 4.46, "c": 43.801}, "sites": [["Mg", "3a", 0, 0, 0], ["Mg", "3a", 0, 0, 0.247], ["Mg", "3a", 0, 0, 0.4941], ["Mg", "3a", 0, 0, 0.741], ["Te", "3a", 0, 0, 0.1835], ["Te", "3a", 0, 0, 0.4305], ["Te", "3a", 0, 0, 0.9364], ["Se", "3a", 0, 0, 0.6824]], "relaxed_in": "r²SCAN+rVV10", "starting_structure": "a calculated one from the Alexandria database"}, "ground_state": {"method": "r²SCAN+rVV10", "program": "our DFT code", "energy_above_hull_meV_per_atom": 26, "magnetic_order": "none"}, "notes_on_the_results": {"notes": ["The rest of the states lies in shells that aren't named, such as most elements' outer s, or in no orbital, as between the atoms. At the conduction-band bottom it is so large that the named shells are a poor description. Most metals' empty p shells aren't projected on, so their neighbours' counts and shares take in part of that weight.", "The remaining notes are on the crystal's structure and ground state.", "Another structure of this formula, one from the Materials Project in space group P-4m2, lies 7 meV per atom below the crystal."]}, "run_times": {"this_property": ["Our DFT code, r²SCAN+rVV10 single point with density of states (8 atoms, 7×7×7 k-mesh, 15×15×15 k-mesh for the density of states): 51 s on 16 vCPUs (AMD EPYC)."]}}